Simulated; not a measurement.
{"formula": "WMoTe4", "space_group": "P-6m2", "property": "relaxed structure and formation energy", "method": {"name": "r²SCAN+rVV10", "program": "our DFT code", "known_error": "On layered crystals in our tests, it missed measured formation enthalpies by 0.08 eV per atom and volumes by 1.9% on average. Its competing phases and elements may have used any of our builds. Put on one zero, their energies agreed within 0.13 meV per atom in nine of ten, but about one magnetic run in fifty ended in another state."}, "notes": ["A learned potential took the relaxation's first steps, and DFT finished it. No distortion of lower symmetry was looked for, except any that an order of spins or orbitals brings, so the crystal may be unstable against one.", "The values with spin–orbit coupling rest on a further run, with no atom moved. All the others leave it out. In our tests on six compounds, our DFT code and VASP differed by 0.01 eV per atom on average in the coupling's effect on the formation energy.", "The hull is built from a list of measured and predicted phases of these elements, in the same method. Most of those were relaxed by a learned potential and then loosely by DFT, which in a few left the potential's cell as it was.", "In our tests the cohesive energies of 22 transition metals missed by 0.4 eV per atom on average, and a compound carries its elements' errors in proportion.", "A label such as Te1 counts that element's sites, in the structure's order.", "Through its 6 Te, W shares edges with 6 W. Through its 6 Te, Mo shares edges with 6 Mo.", "The formation energy is relative to bcc W, bcc Mo and trigonal Te.", "Without spin–orbit coupling, a narrow gap in r²SCAN+rVV10 of a compound of Sb, Te, Hg or Tl can be too wide as well as too narrow.", "With spin–orbit coupling a gap in r²SCAN+rVV10 is usually too narrow, so it needn't be nearer the real one than the gap without."], "values": {"formation_energy_eV_per_atom": -0.195, "energy_above_hull_meV_per_atom": 15, "cohesive_energy_eV_per_atom": 4.26, "band_gap_eV": 0.91, "gap_is_direct": false, "least_direct_gap_eV": 0.98, "density_g_per_cm3": 8.52, "volume_Å3_per_atom": 25.68, "magnetic_order": "none", "formation_energy_with_spin_orbit_eV_per_atom": -0.176, "band_gap_with_spin_orbit_eV": 0.65, "least_direct_gap_with_spin_orbit_eV": 0.72, "dimensions_of_bonding": 2, "is_polar": false, "nearest_neighbours_Å": {"Mo–Te": 2.72, "W–Te": 2.72}, "neighbours": {"W": "6 Te at 2.72 Å [WTe₆ trigonal prism]", "Mo": "6 Te at 2.72 Å [MoTe₆ trigonal prism]", "Te1": "3 Mo at 2.72 Å", "Te2": "3 W at 2.72 Å"}, "shortest_distances_of_other_pairs_Å": {"W–W": 3.54, "Mo–Mo": 3.54}, "lowest_mixture_of_other_formulas": [{"formula": "MoTe2", "space_group": "P6_3/mmc", "share_of_atoms": 0.5, "formation_energy_eV_per_atom": -0.306, "structure_is_from": "the Materials Project"}, {"formula": "WTe2", "space_group": "Pmn2_1", "share_of_atoms": 0.5, "formation_energy_eV_per_atom": -0.115, "structure_is_from": "the Materials Project"}], "energy_above_that_mixture_meV_per_atom": 15}, "structure": {"cell": {"a": 3.54, "c": 14.195}, "sites": [["W", "1a", 0, 0, 0], ["Mo", "1d", "1/3", "2/3", 0.5], ["Te", "2g", 0, 0, 0.3736], ["Te", "2h", "1/3", "2/3", 0.1267]], "relaxed_in": "r²SCAN+rVV10", "before_relaxation": {"source": "a calculated one from the Alexandria database", "space_group": "P-6m2", "cell": {"a": 3.556, "c": 14.967}, "sites": [["W", "1a", 0, 0, 0], ["Mo", "1d", "1/3", "2/3", 0.5], ["Te", "2g", 0, 0, 0.3791], ["Te", "2h", "1/3", "2/3", 0.1215]]}}, "notes_on_the_results": {"notes": ["The strongest bonds, judged by their lengths, form layers, and the shortest contact between those is Te–Te at 4.06 Å.", "Another structure of this formula, one from Alexandria in space group Cm, lies 7 meV per atom below the crystal. That structure has a formation energy of −0.202 eV per atom and 26.3 Å³ per atom, and is listed with 6 atoms in its primitive cell. On its own mesh of k-points, that structure's gap is zero in r²SCAN+rVV10.", "No moments survive from a start with parallel spins.", "The band gap is indirect, from Γ to a point near k = (0.2, 0.2, 0). The least direct gap lies at K. Here k is in the reciprocal axes of the conventional cell."]}, "run_times": {"relaxation_and_ground_state": ["The learned potential PET-MAD, first guess at the structure, which DFT may not use (6 atoms): 12 s on 4 vCPUs (AMD EPYC).", "Our DFT code, r²SCAN+rVV10 single point, 2 runs (6 atoms, 98 k-points): 12 s and 23 s (spin-polarised) on 4 vCPUs (Intel Xeon).", "Our DFT code, r²SCAN+rVV10 relaxation, 2 runs (6 atoms): 20 s (98 k-points, 7 steps) and 23 s (363 k-points, 4 steps) on 4 vCPUs (Intel Xeon).", "Our DFT code, r²SCAN+rVV10 single point with band energies, 2 runs (6 atoms, 243 k-points): 13 s (bands at 14 k-points) and 32 s (bands at 91 k-points) on 4 vCPUs (Intel Xeon).", "Our DFT code, r²SCAN+rVV10+SOC single point with band energies (6 atoms, 98 k-points, bands at 8 k-points): 30 s on 4 vCPUs (Intel Xeon).", "Our DFT code, r²SCAN+rVV10+SOC single point with band energies (6 atoms, 98 k-points, with a search for the band edges over many further k-points): 6 s on 16 vCPUs (AMD EPYC).", "Together these used 13 vCPU-minutes."]}}